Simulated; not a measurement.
{"material": "amorphous Hf₅₃Ta₃₁Si₁₆ oxide", "family": "amorphous high-κ oxides", "design": {"base": "Hf", "second": "Ta", "second_percent": 31, "third": "Si", "third_percent": 16, "fourth": null, "fourth_percent": 0, "nitrogen": 0}, "nominal_atomic_percent": {"Hf": 16.8, "O": 68.3, "Si": 5.07, "Ta": 9.83}, "method": "One cell of this glass, which learned potentials quenched from the melt and DFT then relaxed. One cell's values scatter about the glass's. Springs kept the hot anions from pairing. So fast a quench leaves more disorder than a real glass has, and the composition may really crystallise or unmix. VASP then calculated the cells in r²SCAN+rVV10 at one k-point, without spin. A cell counts as relaxed if no force is over 0.15 eV/Å. A learned potential proposes how the ions follow a strain or a field, and directions in which it slides are pinned. That can leave one cell's modulus a fifth too high. The moduli are Voigt's averages, an upper bound. Neighbours are counted within 1.32 times the cation's usual distance to its three nearest anions, and their means are over the cations. The mean bond length averages each kind of bond's median. The formation energy is from the elements' crystals and molecules, whose runs had their own cutoff and k-meshes, with no correction. The electrons' responses are plain r²SCAN's. The spectrum is of independent electrons on a finer mesh, with the empty bands raised by HSE06's shift. Tauc's line is fitted where α is 30,000 to 200,000 per cm, and no gap is given where it ends well below the cells' lowest transitions. The index is at 633 nm, from ε∞ in a finite field, with that spectrum's dispersion.", "check_against_measurements": {"summary": "Against measurements on dense films and bulk glasses of oxides and oxynitrides, this method's mean error, and its root-mean-square error in a change, were: density 1% low and 5% (45 cases); Young's modulus 18% low and 21% (29 cases); index 1% high and 3% (34 cases); dielectric constant κ 3% low and 37% (76 cases); Tauc gap 13% low and 23% (31 cases, and 1 with no value). Over amorphous materials of all sorts, they were 1% high and 2% for 50 bond lengths, and 1% high and 13% for 53 coordination numbers. No formation energy or thermal conductivity was compared.", "properties": {"density": {"bar": "met", "least_change_taken_as_resolved": "12%"}, "Young's modulus": {"bar": "missed, with an error in a change of 21% (23% among films), against a bar of 11% and 64% for predicting no change", "least_change_taken_as_resolved": "26%"}, "refractive index": {"bar": "missed, with an error in a change of 4.1% among films, against a bar of 3.5% and 19% for predicting no change", "least_change_taken_as_resolved": "7%"}, "dielectric constant κ": {"bar": "missed, with an error in a change of 37% (45% among films), against a bar of 15% and 90% for predicting no change", "least_change_taken_as_resolved": "57%"}, "Tauc gap": {"bar": "missed, with an error in a change of 23%, against a bar of 9% and 39% for predicting no change", "least_change_taken_as_resolved": "26%"}, "mean bond length": {"bar": "missed, with an error in a change of 2.7% among films, against a bar of 2% and 22% for predicting no change", "least_change_taken_as_resolved": "4%"}, "mean coordination number": {"bar": "missed, with an error in a change of 13% (15% among films), against a bar of 10% and 69% for predicting no change", "least_change_taken_as_resolved": "17%"}}}, "atoms_in_the_cell": {"Hf": 17, "O": 69, "Si": 5, "Ta": 10}, "density_g_per_cm3": 7.651, "youngs_modulus_gpa": 131.766, "mean_coordination": 5.781, "mean_bond_length_angstrom": 2.016, "formation_energy_ev_per_atom": -3.364, "static_dielectric_constant": 12.538, "refractive_index": 1.978, "tauc_gap_ev": 5.168, "bulk_modulus_gpa": 105.215, "shear_modulus_gpa": 51.022, "electronic_dielectric_constant": 3.795, "hse06_gap_between_levels_at_gamma_ev": 5.001, "failures": [], "structure_from_the_learned_potential": {"cubic_cell_side_angstrom": 11.0, "positions_angstrom": {"Hf": [[10.547, 6.726, 4.872], [2.968, 0.064, 5.725], [7.741, 10.207, 10.985], [9.868, 2.066, 8.003], [9.375, 5.441, 9.631], [5.335, 3.056, 5.369], [7.902, 8.405, 3.508], [0.712, 4.965, 7.504], [3.032, 10.297, 8.758], [5.239, 0.262, 3.401], [6.465, 4.011, 8.675], [2.056, 7.152, 9.828], [9.889, 5.331, 1.91], [7.936, 5.393, 6.06], [8.099, 0.544, 4.934], [6.714, 0.843, 8.184], [5.249, 9.177, 6.718]], "O": [[4.942, 7.318, 7.5], [7.17, 5.1, 10.401], [3.419, 3.938, 6.118], [6.833, 10.55, 6.482], [1.461, 8.819, 8.463], [7.947, 5.299, 1.995], [8.407, 8.988, 1.605], [5.041, 2.939, 10.34], [0.667, 8.336, 10.752], [3.631, 8.401, 9.681], [8.852, 9.575, 5.249], [7.191, 8.031, 6.923], [6.14, 9.019, 0.124], [4.184, 6.174, 5.094], [2.262, 8.232, 3.307], [2.262, 2.277, 10.753], [8.735, 3.719, 5.375], [0.74, 6.638, 1.745], [1.296, 10.896, 10.014], [10.476, 0.043, 8.038], [1.649, 10.679, 4.329], [4.386, 9.867, 2.208], [7.119, 3.032, 0.886], [10.567, 1.84, 10.018], [4.686, 10.006, 4.967], [4.505, 4.716, 8.715], [7.896, 10.204, 8.874], [9.555, 6.719, 0.279], [2.989, 5.776, 2.887], [2.515, 0.769, 7.498], [2.557, 5.269, 10.634], [6.174, 7.402, 3.335], [1.979, 3.62, 8.453], [1.361, 5.634, 5.496], [9.77, 3.165, 2.494], [7.068, 10.325, 3.546], [2.456, 6.207, 7.875], [7.914, 2.521, 8.877], [6.497, 0.815, 10.382], [0.315, 1.358, 1.228], [5.28, 1.397, 1.717], [0.192, 9.473, 2.412], [9.666, 7.335, 2.876], [0.016, 2.919, 6.425], [5.464, 5.151, 1.571], [6.591, 1.759, 4.432], [10.496, 5.012, 3.814], [3.075, 7.601, 0.907], [3.83, 10.762, 10.641], [10.017, 5.846, 6.573], [5.707, 2.366, 7.349], [10.215, 3.982, 8.544], [8.463, 1.192, 6.841], [8.514, 0.786, 1.042], [9.719, 9.678, 10.709], [9.751, 4.123, 0.178], [6.516, 4.812, 4.404], [9.814, 1.336, 4.318], [7.959, 5.322, 8.119], [9.754, 8.39, 8.104], [4.102, 1.466, 4.791], [0.229, 6.173, 9.112], [4.299, 3.876, 3.733], [5.077, 10.532, 8.232], [3.263, 9.388, 6.864], [1.349, 3.201, 4.075], [0.33, 8.512, 4.95], [8.446, 6.925, 4.904], [5.992, 4.766, 6.738]], "Si": [[6.894, 4.68, 0.953], [0.984, 1.301, 10.731], [5.906, 1.984, 0.385], [2.251, 7.059, 2.199], [1.102, 9.29, 3.768]], "Ta": [[10.287, 8.334, 1.164], [4.133, 5.79, 7.042], [5.258, 5.742, 3.423], [8.412, 9.318, 7.131], [9.644, 2.225, 0.882], [2.592, 4.51, 4.477], [4.322, 9.204, 0.454], [3.139, 3.736, 9.844], [10.905, 9.579, 9.12], [10.377, 3.09, 4.598]]}}, "structure_relaxed_by_dft": {"cubic_cell_side_angstrom": 10.973, "positions_angstrom": {"Hf": [[10.542, 6.717, 4.849], [2.966, 0.096, 5.729], [7.715, 10.164, 10.953], [9.848, 2.072, 7.974], [9.353, 5.452, 9.597], [5.344, 3.052, 5.355], [7.89, 8.388, 3.502], [0.712, 4.945, 7.47], [3.022, 10.278, 8.753], [5.226, 0.271, 3.394], [6.447, 4.007, 8.667], [2.045, 7.113, 9.795], [9.879, 5.321, 1.89], [7.915, 5.415, 6.055], [8.087, 0.531, 4.923], [6.706, 0.837, 8.161], [5.227, 9.153, 6.705]], "O": [[4.905, 7.311, 7.502], [7.15, 5.094, 10.378], [3.411, 3.935, 6.105], [6.836, 10.504, 6.471], [1.448, 8.778, 8.42], [7.931, 5.31, 1.998], [8.378, 8.962, 1.599], [5.057, 2.94, 10.31], [0.677, 8.323, 10.72], [3.613, 8.386, 9.649], [8.842, 9.541, 5.234], [7.161, 7.959, 6.884], [6.131, 8.952, 0.089], [4.181, 6.158, 5.078], [2.259, 8.204, 3.313], [2.261, 2.263, 10.757], [8.716, 3.725, 5.382], [0.742, 6.612, 1.734], [1.277, 10.866, 10.002], [10.426, 0.029, 7.999], [1.669, 10.679, 4.309], [4.39, 9.838, 2.203], [7.141, 3.021, 0.878], [10.54, 1.85, 9.989], [4.67, 10.011, 4.969], [4.488, 4.71, 8.705], [7.86, 10.151, 8.849], [9.534, 6.715, 0.271], [2.988, 5.751, 2.881], [2.517, 0.794, 7.515], [2.542, 5.248, 10.632], [6.16, 7.389, 3.33], [1.961, 3.604, 8.444], [1.367, 5.623, 5.469], [9.733, 3.166, 2.489], [7.046, 10.298, 3.537], [2.446, 6.177, 7.859], [7.901, 2.514, 8.876], [6.48, 0.8, 10.352], [0.275, 1.353, 1.239], [5.272, 1.418, 1.721], [0.212, 9.461, 2.395], [9.656, 7.323, 2.864], [0.032, 2.919, 6.403], [5.439, 5.11, 1.56], [6.583, 1.752, 4.422], [10.476, 4.999, 3.798], [3.082, 7.572, 0.909], [3.833, 10.741, 10.623], [9.995, 5.853, 6.559], [5.7, 2.367, 7.332], [10.172, 3.985, 8.502], [8.433, 1.209, 6.818], [8.469, 0.764, 1.048], [9.693, 9.661, 10.686], [9.724, 4.125, 0.163], [6.513, 4.8, 4.395], [9.793, 1.326, 4.295], [7.926, 5.319, 8.101], [9.693, 8.321, 8.139], [4.092, 1.49, 4.779], [0.244, 6.149, 9.097], [4.303, 3.862, 3.725], [5.065, 10.514, 8.203], [3.244, 9.38, 6.853], [1.332, 3.176, 4.04], [0.325, 8.516, 4.941], [8.441, 6.917, 4.877], [5.97, 4.77, 6.721]], "Si": [[6.886, 4.675, 0.956], [0.969, 1.301, 10.731], [5.909, 1.977, 0.38], [2.247, 7.039, 2.195], [1.111, 9.287, 3.76]], "Ta": [[10.262, 8.33, 1.154], [4.129, 5.763, 7.023], [5.243, 5.728, 3.41], [8.39, 9.255, 7.114], [9.571, 2.232, 0.872], [2.586, 4.478, 4.449], [4.318, 9.164, 0.45], [3.132, 3.718, 9.834], [10.881, 9.546, 9.097], [10.343, 3.088, 4.573]]}}, "run_times": ["melt and quench on the learned potential PET-MAD-S 1.6 (with VASP's single points, to correct its pressure), 6 runs (101 atoms): 4,132 to 9,710 s each on 4 vCPUs (AMD EPYC, Intel Xeon).", "r²SCAN+rVV10 relaxation in VASP, 6 runs (101 atoms): 442 to 1,073 s each on 16 vCPUs (AMD EPYC).", "r²SCAN response to a field in VASP, 4 runs (101 atoms): 1,699 to 2,437 s each on 16 vCPUs (AMD EPYC).", "r²SCAN+rVV10 force constants in VASP, 4 runs (101 atoms): 706 to 883 s each on 16 vCPUs (AMD EPYC).", "r²SCAN+rVV10 elastic constants in VASP, 6 runs (101 atoms): 1,020 to 2,670 s each on 16 vCPUs (AMD EPYC, Intel Xeon).", "HSE06 levels in VASP, 4 runs (101 atoms): 205 to 265 s each on 16 vCPUs (AMD EPYC).", "r²SCAN optical spectrum in VASP, 4 runs (101 atoms): 554 to 1,136 s each on 16 vCPUs (AMD EPYC, Intel Xeon)."]}